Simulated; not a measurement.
{"formula": "Mg3Au2Ge", "space_group": "P4/mmm", "property": "Mössbauer parameters", "of": {"nucleus": "197Au"}, "method": {"name": "r²SCAN", "program": "dft", "known_error": "Those of linear gold(I) were 11 to 38% too small, and those of square-planar gold(III) up to 1.9 mm/s off, most of all where the measured one is near zero."}, "notes": ["Spin–orbit coupling is left out, which can move the gradients at and beside Au. In our tests it moved some heavy elements' by next to nothing, and Bi's in Bi₂Se₃ by over half.", "The line was fitted to shifts from −1.47 to +2.45 mm/s, so one outside that range may be further off."], "structure": {"cell": {"a": 3.295, "c": 9.924}, "sites": [["Mg", "1a", 0, 0, 0], ["Mg", "2g", 0, 0, 0.3251], ["Au", "2h", 0.5, 0.5, 0.1632], ["Ge", "1d", 0.5, 0.5, 0.5]], "relaxed_in": "r²SCAN", "starting_structure": "a calculated one from the Alexandria database"}, "values": {"sites": {"Au": {"isomer_shift_mm_per_s": null, "quadrupole_splitting_mm_per_s": 0.2, "Vzz_1e21_V_per_m2": 1.92, "asymmetry": 0, "Vzz_axis": "along c"}}}, "ground_state": {"method": "r²SCAN", "program": "dft", "energy_above_hull_meV_per_atom": 78, "magnetic_order": "none"}, "notes_on_the_results": {"notes": ["The parameters are for atoms at rest. Velocities are for the γ ray of 77.3 keV. The splitting has the sign of eQVzz, for the ground level's tabulated quadrupole moment Q of +547 mb (Stone, IAEA, INDC(NDS)-0833, 2021).", "At Au the isomer shift comes out as +4.44 mm/s.", "By Löwdin's projections in the DFT code, Au's d orbitals hold 9.82 electrons, and dxy + dx²−y² − (dxz + dyz)/2 − dz² is +0.01, with z along the axis of Vzz. These counts move charge from anions to cations, so they compare only between sites with like neighbours, and to about 0.03 electron. A positive imbalance makes Vzz more positive, but uneven p orbitals, which aren't counted, often outweigh it.", "The isomer shift is against a source in Pt, from the density at the nucleus by a straight line that is fitted to the measured shifts of 12 sites. It misses those by nearly a fifth of their range, so the shift isn't given as a value."]}, "run_times": {"this_property": ["r²SCAN single point with electric field gradients (6 atoms, 3,888 k-points): 1.7 min on 4 vCPUs (Intel Xeon).", "r²SCAN single point with electric field gradients on a coarser k-mesh as a check (6 atoms, 1,800 k-points): 26 s on 4 vCPUs (Intel Xeon).", "r²SCAN single point (6 atoms, 864 k-points): 16 s on 4 vCPUs (AMD EPYC).", "Together these used 9.7 vCPU-minutes."]}}